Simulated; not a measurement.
{"formula": "MgSe2O5", "space_group": "Pbcn", "property": "dielectric response", "method": {"name": "r²SCAN perturbation theory, at 0 K", "program": "dft", "known_error": "In our tests against measurements, in r²SCAN, electronic permittivities of main-group and closed-shell compounds were typically 4% too high (65 crystals), and static ones under 20 were 4% off (85, mostly measured at room temperature)."}, "notes": ["The indices and the reflectance, at normal incidence, hold well below the gap and above the vibrations, and the polarisability is by Clausius and Mossotti's relation. A single permittivity is a mean over directions, and the single index and the reflectance follow from the mean electronic permittivity. The principal indices are listed lowest first, and the birefringence is their spread.", "Tensors have x along a and y in the plane of a and b, and a Born tensor is that of the atom at its site's listed position, with a row for each direction of the field. An element's sites are numbered in the structure's order.", "The listed frequencies are harmonic, at Γ and transverse, with each degenerate set given once. Stability away from Γ wasn't calculated.", "The remaining notes are on the crystal's structure and ground state.", "The gap in r²SCAN is typically 20 to 30% too narrow, by our tests."], "structure": {"cell": {"a": 6.825, "b": 10.39, "c": 6.044}, "sites": [["Mg", "4c", 0, 0.0601, 0.25], ["Se", "8d", 0.1329, 0.3456, 0.0304], ["O", "4c", 0, 0.4315, 0.25], ["O", "8d", 0.1576, 0.0679, 0.5477], ["O", "8d", 0.1912, 0.2086, 0.1572]], "relaxed_in": "r²SCAN", "starting_structure": "a calculated one from the Materials Project"}, "values": {"static_permittivity": 8.73, "electronic_permittivity": 3.47, "ionic_permittivity": 5.26, "refractive_index": 1.86, "principal_refractive_indices": [1.844, 1.871, 1.874], "birefringence": 0.029, "reflectance_below_the_gap": 0.091, "electronic_polarisability_Å3_per_formula_unit": 11.6, "static_permittivity_tensor": [[11.4, 0, 0], [0, 6.81, 0], [0, 0, 8.02]], "electronic_permittivity_tensor": [[3.51, 0, 0], [0, 3.4, 0], [0, 0, 3.5]], "born_charges_e": [{"site": "Mg", "mean": 2.41, "tensor": [[2.46, 0, 0.1], [0, 2.69, 0], [0.28, 0, 2.1]]}, {"site": "Se", "mean": 3.05, "tensor": [[3.16, -0.63, -1.14], [-0.01, 2.98, 0.23], [-1.04, 0.08, 3.02]]}, {"site": "O1", "mean": -1.97, "tensor": [[-1.91, 0, 2.19], [0, -1.36, 0], [0.91, 0, -2.65]]}, {"site": "O2", "mean": -1.66, "tensor": [[-2.19, -0.69, 0.05], [-0.99, -1.64, 0.29], [-0.57, -0.11, -1.16]]}, {"site": "O3", "mean": -1.61, "tensor": [[-1.25, 0.34, -0.31], [0.37, -2.0, 0.9], [-0.27, 0.55, -1.59]]}], "infrared_active_frequencies_cm-1": [67, 80, 108, 116, 148, 153, 169, 174, 184, 187, 196, 230, 248, 285, 313, 315, 320, 324, 342, 383, 417, 436, 436, 442, 449, 508, 516, 584, 749, 751, 756, 827, 852, 871], "permittivity_that_each_adds": [0.03, 0.58, 0.56, 0.0, 0.03, 0.02, 0.33, 0.01, 0.06, 0.05, 0.0, 0.0, 0.24, 0.02, 0.03, 0.0, 0.62, 0.18, 0.0, 0.81, 0.2, 0.05, 0.49, 0.04, 0.01, 0.1, 0.26, 0.11, 0.22, 0.01, 0.1, 0.05, 0.02, 0.05], "other_optical_frequencies_cm-1": [58, 71, 99, 111, 119, 127, 129, 129, 133, 136, 142, 153, 159, 166, 189, 189, 190, 195, 199, 215, 243, 246, 248, 260, 275, 281, 286, 296, 302, 316, 336, 337, 353, 355, 373, 397, 398, 402, 417, 443, 451, 454, 455, 460, 503, 503, 529, 534, 563, 768, 791, 798, 805, 825, 830, 856, 861, 861, 910], "highest_polar_longitudinal_frequency_cm-1": 911}, "ground_state": {"method": "r²SCAN", "program": "dft", "energy_above_hull_meV_per_atom": 0, "magnetic_order": "none"}, "notes_on_the_results": {"notes": ["Of the 5.26 that the ions add to the mean permittivity, 0.81 comes from the vibration at 383 cm⁻¹ (kinetic energy 75% O, 13% Se and 12% Mg), 0.62 from that at 320 cm⁻¹ (72% Mg, 16% O and 12% Se) and 0.58 from that at 80 cm⁻¹ (71% Se and 25% O). The polar vibrations' mean frequency, weighted by what each adds and taken over inverse squares, is 170 cm⁻¹.", "The lowest optical vibration's kinetic energy is 68% Se and 29% O, and the highest one's 84% O and 16% Se.", "The structure's symmetry forbids piezoelectricity."]}, "run_times": {"this_property": ["r²SCAN DFPT Γ-point phonons, permittivity and Born charges with their ground state (32 atoms, 24 k-points, further k-points of its own for the field's response): 2.1 min on 16 vCPUs (AMD EPYC)."]}}